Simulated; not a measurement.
{"material": "amorphous Ta₀.₇Ca₀.₃O₁.₂₅N₀.₅₃ on monolayer MoS₂", "family": "amorphous insulators on monolayer channels", "design": {"channel": "MoS2", "host": "Ta", "guest": "Ca", "share": 0.3, "nitrogen": 0.3}, "what": "one periodic stack of amorphous Ta₀.₇Ca₀.₃O₁.₂₅N₀.₅₃ and monolayer MoS₂, with two interfaces", "formula": "Ca12Mo12Ta28H8N22O53S24", "method": "A stack is periodic, with one perfect trigonal prismatic sheet of 12 formula units between the two faces of a film of the insulator. The film was melted and quenched alone by the learned potential PET-MAD, with every mass set to 25 u, and four hydrogens on each face, which extra anions balance (two H₂O in an oxide). Restraints kept it within 21 Å, the anions apart, and each hydrogen on an anion near its face. That potential, with D3's dispersion, laid the sheet on the film and set the stack's height. Then r²SCAN+rVV10 relaxed its atoms for up to about eight steps at Γ, and r²SCAN at one other k-point lined up the sheet and the film's middle by the potentials at their atoms. The insulator's edges are medians over 6 cells of the glass alone, which PET-MAD quenched and r²SCAN relaxed. They are from PBE0 with 1/ε∞ of exact exchange, in one snapshot of PET-MAD's zero-point and 300 K vibrations. The sheet is cut from the 2H crystal, as r²SCAN+rVV10 relaxes that. Its edges are the free sheet's in HSE06, each moved as spin–orbit coupling moves r²SCAN's. The code is our DFT code, but for the crystal, the spin–orbit shifts and the glass's ε∞, which are VASP's.", "check_against_measurements": {"summary": "This method failed its check, against 20 barriers for holes by photoemission on MoS₂ and WS₂ of one or more layers. A change of insulator was 1.31 eV off (root mean square), where 0.5 was allowed and predicting no change gives 1.28. The values were 1.0 eV off, and the worst, one each of TiO₂ and ZnO, 2.5 eV. Three changes of channel on silica were 0.95 eV off, against 0.57. Six conduction edges by internal photoemission were from 0.4 eV too low to 1.4 eV too high. These figures are from before hydrogen was tethered to the anions in the melt. The channel's gap, which the barrier for electrons subtracts, is unchecked, as are the density, the permittivity and the bonds.", "properties": {}}, "caveats": ["The barriers rest on the dipoles of the film's faces, which the potential and the assumed amount of hydrogen set, and the standard errors leave that out. The potential feels no long-range field, and nothing keeps a film unpolarised. So a stack's barriers are for the film's middle, between faces whose own can differ by 2 eV. An insulator that is grown on a sheet may meet it quite differently, and its screening of the sheet's gap isn't included.", "A stack has a gap if r²SCAN gives it over 0.3 eV at its one k-point. The others are averaged in, and the mean is unsound if they are the majority.", "By our own rule, a cell is partly crystallised if its cations' strongest Bragg peak is over half a perfect crystal's. Glassy ones have 0.15 to 0.4 of it, and some lie between.", "The hybrid's gaps of these glasses can miss those of real films by about 2 eV either way. Silica's is 9.9 eV against a measured 8.9 (Afanas'ev and Stesmans, 2000).", "The quick quench leaves defects in some films, such as molecules of water, or silicon with under four anions."], "this_stack": {"electron_barrier_ev": 1.956, "hole_barrier_ev": 0.152, "r2scan_gap_at_one_k_point_ev": 1.432}, "mean_of_all_stacks": {"electron_barrier_ev": 1.425, "hole_barrier_ev": 0.685, "percent_with_a_gap": 100.0}, "partly_crystallised": false, "strongest_bragg_peak_of_the_cations": 0.314, "closest_pair_across_without_hydrogen": {"atoms": "S–O", "angstrom": 3.13}, "hydrogens_on_no_anion": 0, "oxygens_with_two_or_more_hydrogens": 0, "quench_ps": 15.6, "structure_from_learned_potential": {"lattice_angstrom": [[11.0, 0.0, 0.0], [-5.5, 9.526, 0.0], [0.0, 0.0, 27.552]], "sites_fractional": [["Mo", 0.1702, 0.6728, 0.0505], ["S", 0.8355, 0.3384, 0.9945], ["S", 0.8357, 0.3394, 0.1074], ["Mo", 0.3358, 0.0064, 0.0512], ["S", 0.0021, 0.6735, 0.9945], ["S", 0.0016, 0.6731, 0.1057], ["Mo", 0.1694, 0.1732, 0.0513], ["S", 0.837, 0.8418, 0.9954], ["S", 0.836, 0.8404, 0.1077], ["Mo", 0.336, 0.5061, 0.051], ["S", 0.0028, 0.1727, 0.9948], ["S", 0.0029, 0.1737, 0.1077], ["Mo", 0.5029, 0.8397, 0.051], ["S", 0.1693, 0.5055, 0.9944], ["S", 0.1694, 0.5064, 0.1072], ["Mo", 0.5021, 0.3395, 0.0512], ["S", 0.1699, 0.0073, 0.9948], ["S", 0.1697, 0.0071, 0.1077], ["Mo", 0.6694, 0.6733, 0.0512], ["S", 0.3359, 0.3395, 0.9948], ["S", 0.336, 0.3403, 0.1076], ["Mo", 0.836, 0.0067, 0.0514], ["S", 0.5023, 0.6731, 0.9948], ["S", 0.5024, 0.6732, 0.1074], ["Mo", 0.669, 0.1724, 0.0511], ["S", 0.3368, 0.8406, 0.9945], ["S", 0.3357, 0.8395, 0.1074], ["Mo", 0.8342, 0.5046, 0.0506], ["S", 0.5024, 0.1729, 0.9948], ["S", 0.5025, 0.173, 0.1075], ["Mo", 0.0029, 0.8419, 0.051], ["S", 0.6679, 0.5053, 0.9948], ["S", 0.6691, 0.5063, 0.1075], ["Mo", 0.0026, 0.3394, 0.051], ["S", 0.6696, 0.0062, 0.9947], ["S", 0.6689, 0.0064, 0.1076], ["N", 0.9834, 0.9082, 0.4231], ["O", 0.9508, 0.2638, 0.2838], ["Ta", 0.1562, 0.8034, 0.7721], ["O", 0.0224, 0.9362, 0.7142], ["O", 0.447, 0.3303, 0.4782], ["O", 0.4338, 0.0751, 0.6484], ["N", 0.8411, 0.6465, 0.4782], ["O", 0.2966, 0.3101, 0.726], ["Ta", 0.7886, 0.5614, 0.3461], ["O", 0.911, 0.2676, 0.4703], ["O", 0.1775, 0.527, 0.3966], ["O", 0.551, 0.8945, 0.7252], ["O", 0.4966, 0.134, 0.7447], ["Ta", 0.2428, 0.3985, 0.6844], ["Ca", 0.2832, 0.1044, 0.7138], ["N", 0.5443, 0.1452, 0.4389], ["N", 0.2235, 0.0952, 0.2961], ["O", 0.9049, 0.6638, 0.6411], ["O", 0.9107, 0.1838, 0.5659], ["O", 0.1597, 0.4252, 0.5823], ["O", 0.7846, 0.4538, 0.7127], ["Ta", 0.9755, 0.5347, 0.6676], ["Ta", 0.5037, 0.8866, 0.5498], ["O", 0.8866, 0.4171, 0.8057], ["Ta", 0.0227, 0.81, 0.4696], ["O", 0.6764, 0.4328, 0.4137], ["Ca", 0.3615, 0.6249, 0.454], ["O", 0.9142, 0.9558, 0.6086], ["Ta", 0.6319, 0.5233, 0.4759], ["O", 0.0575, 0.6145, 0.2091], ["O", 0.9431, 0.5866, 0.3837], ["Ca", 0.7508, 0.1151, 0.4183], ["Ca", 0.8804, 0.4495, 0.4505], ["O", 0.765, 0.8432, 0.7957], ["Ca", 0.9957, 0.9466, 0.3417], ["O", 0.311, 0.0724, 0.3888], ["Ta", 0.5071, 0.2004, 0.5032], ["Ta", 0.9431, 0.252, 0.6333], ["O", 0.8896, 0.3144, 0.375], ["Ca", 0.8188, 0.5331, 0.5649], ["Ta", 0.051, 0.3362, 0.5159], ["Ca", 0.657, 0.2167, 0.683], ["O", 0.8054, 0.9444, 0.4802], ["Ta", 0.3096, 0.6042, 0.7898], ["O", 0.3724, 0.674, 0.5405], ["O", 0.2718, 0.8483, 0.5633], ["O", 0.0705, 0.1564, 0.5147], ["O", 0.3518, 0.1849, 0.5619], ["Ta", 0.3555, 0.9385, 0.4358], ["O", 0.886, 0.6343, 0.2866], ["O", 0.1097, 0.2342, 0.6481], ["Ta", 0.6534, 0.6751, 0.8263], ["N", 0.297, 0.7729, 0.802], ["O", 0.2093, 0.9857, 0.7913], ["O", 0.1115, 0.8161, 0.3331], ["Ta", 0.4643, 0.9627, 0.7652], ["N", 0.2746, 0.8682, 0.261], ["O", 0.1572, 0.9323, 0.627], ["O", 0.7712, 0.715, 0.3628], ["O", 0.4571, 0.8729, 0.476], ["O", 0.7766, 0.1926, 0.7483], ["N", 0.3481, 0.8478, 0.3715], ["N", 0.0392, 0.3898, 0.6991], ["O", 0.9865, 0.1573, 0.7758], ["Ta", 0.8458, 0.5379, 0.7741], ["N", 0.2755, 0.8731, 0.7147], ["Ta", 0.9616, 0.3087, 0.7646], ["O", 0.6094, 0.5373, 0.5433], ["O", 0.7498, 0.7898, 0.6819], ["O", 0.6788, 0.5317, 0.797], ["O", 0.2385, 0.4075, 0.2996], ["O", 0.5382, 0.0735, 0.545], ["N", 0.7121, 0.6969, 0.8941], ["Ta", 0.5233, 0.25, 0.3793], ["O", 0.7919, 0.1067, 0.6602], ["Ta", 0.3296, 0.9825, 0.3226], ["O", 0.0282, 0.6312, 0.7341], ["O", 0.4526, 0.8454, 0.6192], ["N", 0.5195, 0.1251, 0.3301], ["Ta", 0.1563, 0.682, 0.3766], ["N", 0.0194, 0.9039, 0.5334], ["Ta", 0.1886, 0.6103, 0.5696], ["N", 0.1529, 0.6534, 0.6353], ["Ta", 0.9262, 0.8436, 0.6582], ["N", 0.8678, 0.3823, 0.6239], ["N", 0.4645, 0.6217, 0.8248], ["O", 0.2266, 0.4058, 0.4861], ["Ca", 0.7836, 0.9885, 0.7313], ["N", 0.5879, 0.6536, 0.4469], ["O", 0.679, 0.9127, 0.5574], ["Ca", 0.5213, 0.7212, 0.6685], ["O", 0.1405, 0.446, 0.8034], ["O", 0.4027, 0.3361, 0.3768], ["Ta", 0.2595, 0.2717, 0.3292], ["O", 0.3333, 0.5865, 0.7229], ["Ta", 0.216, 0.9925, 0.5543], ["N", 0.1004, 0.2173, 0.368], ["O", 0.6877, 0.3548, 0.5113], ["O", 0.7426, 0.9331, 0.3835], ["O", 0.6329, 0.3963, 0.3255], ["O", 0.3894, 0.4929, 0.6404], ["Ta", 0.9001, 0.0012, 0.5411], ["N", 0.0404, 0.5231, 0.5244], ["Ca", 0.373, 0.4115, 0.5613], ["N", 0.1613, 0.7591, 0.4437], ["Ta", 0.0839, 0.6892, 0.2717], ["N", 0.28, 0.0158, 0.4865], ["Ca", 0.2106, 0.1904, 0.4453], ["O", 0.9622, 0.7287, 0.8028], ["Ta", 0.3056, 0.887, 0.645], ["Ca", 0.0016, 0.9703, 0.7999], ["Ta", 0.7656, 0.8176, 0.4245], ["N", 0.5627, 0.0125, 0.8284], ["Ta", 0.052, 0.3667, 0.3406], ["N", 0.1057, 0.5657, 0.3111], ["H", 0.2133, 0.0832, 0.2594], ["H", 0.8522, 0.2314, 0.2812], ["H", 0.3328, 0.8807, 0.2309], ["H", 0.0353, 0.6201, 0.1756], ["H", 0.6367, 0.1118, 0.8368], ["H", 0.8083, 0.7219, 0.9065], ["H", 0.6464, 0.6717, 0.9229], ["H", 0.5393, 0.9483, 0.8573]]}, "structure_after_r2scan": {"lattice_angstrom": [[11.0, 0.0, 0.0], [-5.5, 9.526, 0.0], [0.0, 0.0, 27.552]], "sites_fractional": [["Mo", 0.1753, 0.7092, 0.0483], ["S", 0.8411, 0.3756, 0.992], ["S", 0.8416, 0.376, 0.1056], ["Mo", 0.3412, 0.0424, 0.0489], ["S", 0.0075, 0.7095, 0.9919], ["S", 0.0079, 0.71, 0.1042], ["Mo", 0.1747, 0.2096, 0.0489], ["S", 0.8417, 0.8775, 0.9926], ["S", 0.8415, 0.8764, 0.1057], ["Mo", 0.3413, 0.5425, 0.0487], ["S", 0.0079, 0.2093, 0.9922], ["S", 0.0082, 0.2102, 0.1057], ["Mo", 0.508, 0.8762, 0.0489], ["S", 0.1749, 0.5424, 0.9918], ["S", 0.1752, 0.5429, 0.1052], ["Mo", 0.5075, 0.3756, 0.0492], ["S", 0.175, 0.0434, 0.9921], ["S", 0.1748, 0.0429, 0.1056], ["Mo", 0.6749, 0.7093, 0.049], ["S", 0.3414, 0.3757, 0.9922], ["S", 0.341, 0.3762, 0.1057], ["Mo", 0.8413, 0.0433, 0.0492], ["S", 0.5081, 0.7095, 0.9923], ["S", 0.508, 0.7092, 0.1054], ["Mo", 0.6746, 0.2094, 0.049], ["S", 0.3419, 0.8764, 0.992], ["S", 0.3408, 0.8753, 0.1055], ["Mo", 0.8407, 0.5418, 0.0487], ["S", 0.5079, 0.2094, 0.9923], ["S", 0.5077, 0.2088, 0.1057], ["Mo", 0.0082, 0.8772, 0.0487], ["S", 0.6737, 0.5411, 0.9927], ["S", 0.6748, 0.5425, 0.1058], ["Mo", 0.0082, 0.3764, 0.0487], ["S", 0.6748, 0.043, 0.9923], ["S", 0.6743, 0.0428, 0.1057], ["N", 0.9886, 0.9034, 0.425], ["O", 0.947, 0.2526, 0.2831], ["Ta", 0.155, 0.7885, 0.7736], ["O", 0.0188, 0.9262, 0.7152], ["O", 0.4469, 0.3194, 0.4794], ["O", 0.4291, 0.0641, 0.6501], ["N", 0.839, 0.6434, 0.4766], ["O", 0.2977, 0.301, 0.7254], ["Ta", 0.7859, 0.5509, 0.3468], ["O", 0.9128, 0.2585, 0.4707], ["O", 0.172, 0.5131, 0.3947], ["O", 0.5494, 0.881, 0.7251], ["O", 0.4936, 0.1174, 0.7467], ["Ta", 0.2423, 0.3872, 0.6834], ["Ca", 0.2821, 0.0922, 0.7166], ["N", 0.54, 0.1327, 0.4409], ["N", 0.22, 0.0826, 0.2977], ["O", 0.9039, 0.6533, 0.6435], ["O", 0.9077, 0.1759, 0.5658], ["O", 0.1576, 0.4159, 0.5832], ["O", 0.7838, 0.4416, 0.7145], ["Ta", 0.9739, 0.5235, 0.6694], ["Ta", 0.5024, 0.875, 0.55], ["O", 0.8846, 0.3986, 0.8079], ["Ta", 0.0267, 0.8041, 0.4708], ["O", 0.6741, 0.4215, 0.4154], ["Ca", 0.3581, 0.6158, 0.454], ["O", 0.9177, 0.9553, 0.6106], ["Ta", 0.6324, 0.5162, 0.4765], ["O", 0.0516, 0.617, 0.2072], ["O", 0.9398, 0.5741, 0.3842], ["Ca", 0.7506, 0.1029, 0.4195], ["Ca", 0.88, 0.4394, 0.4507], ["O", 0.7603, 0.8238, 0.7907], ["Ca", 0.9889, 0.9386, 0.3428], ["O", 0.3095, 0.0591, 0.3906], ["Ta", 0.5088, 0.1928, 0.5054], ["Ta", 0.9419, 0.2408, 0.6335], ["O", 0.8856, 0.3024, 0.3747], ["Ca", 0.8186, 0.5261, 0.566], ["Ta", 0.0507, 0.3288, 0.517], ["Ca", 0.6544, 0.2035, 0.6837], ["O", 0.8056, 0.9389, 0.4811], ["Ta", 0.3082, 0.5905, 0.7889], ["O", 0.3697, 0.6627, 0.5409], ["O", 0.2655, 0.8348, 0.5645], ["O", 0.0741, 0.1485, 0.5178], ["O", 0.3565, 0.1742, 0.5621], ["Ta", 0.3537, 0.9276, 0.436], ["O", 0.8814, 0.6237, 0.287], ["O", 0.1108, 0.224, 0.6471], ["Ta", 0.6524, 0.6606, 0.8244], ["N", 0.2984, 0.7606, 0.8027], ["O", 0.2042, 0.9702, 0.7931], ["O", 0.1101, 0.8039, 0.3328], ["Ta", 0.4631, 0.9463, 0.766], ["N", 0.2785, 0.857, 0.2627], ["O", 0.1523, 0.9192, 0.6283], ["O", 0.775, 0.7071, 0.3647], ["O", 0.4558, 0.8622, 0.4769], ["O", 0.777, 0.1814, 0.7484], ["N", 0.3466, 0.8364, 0.3725], ["N", 0.0374, 0.3754, 0.6992], ["O", 0.9852, 0.1438, 0.7765], ["Ta", 0.8441, 0.5202, 0.7764], ["N", 0.2718, 0.8597, 0.7159], ["Ta", 0.9617, 0.2956, 0.7652], ["O", 0.6093, 0.5274, 0.5442], ["O", 0.7497, 0.7805, 0.6801], ["O", 0.6766, 0.5111, 0.8007], ["O", 0.2379, 0.3972, 0.3], ["O", 0.5349, 0.0605, 0.5466], ["N", 0.7148, 0.7031, 0.892], ["Ta", 0.5184, 0.2411, 0.3814], ["O", 0.7888, 0.0959, 0.6599], ["Ta", 0.3292, 0.9737, 0.3224], ["O", 0.0295, 0.6107, 0.7376], ["O", 0.4477, 0.8332, 0.6196], ["N", 0.5158, 0.1188, 0.3312], ["Ta", 0.1542, 0.6717, 0.3766], ["N", 0.0128, 0.8893, 0.5355], ["Ta", 0.1871, 0.6022, 0.5705], ["N", 0.1499, 0.6425, 0.6367], ["Ta", 0.9286, 0.8366, 0.6581], ["N", 0.8691, 0.3729, 0.6253], ["N", 0.4641, 0.6082, 0.8239], ["O", 0.226, 0.3966, 0.4866], ["Ca", 0.7835, 0.9773, 0.73], ["N", 0.5878, 0.6459, 0.4484], ["O", 0.6771, 0.8984, 0.5585], ["Ca", 0.5216, 0.7105, 0.6668], ["O", 0.1409, 0.4334, 0.804], ["O", 0.3927, 0.3211, 0.3802], ["Ta", 0.2557, 0.2606, 0.33], ["O", 0.3314, 0.5762, 0.722], ["Ta", 0.2122, 0.9819, 0.5548], ["N", 0.0938, 0.2037, 0.3673], ["O", 0.6892, 0.3436, 0.5135], ["O", 0.7513, 0.9247, 0.3844], ["O", 0.6228, 0.3893, 0.3282], ["O", 0.3898, 0.4818, 0.6397], ["Ta", 0.9005, 0.9926, 0.5424], ["N", 0.0394, 0.5143, 0.5249], ["Ca", 0.3706, 0.4001, 0.5605], ["N", 0.1589, 0.7456, 0.4432], ["Ta", 0.0792, 0.6802, 0.2725], ["N", 0.2692, 0.9956, 0.4879], ["Ca", 0.2079, 0.1804, 0.446], ["O", 0.9591, 0.7132, 0.8035], ["Ta", 0.3018, 0.8754, 0.6459], ["Ca", 0.9961, 0.9535, 0.8006], ["Ta", 0.7702, 0.8088, 0.427], ["N", 0.5645, 0.9922, 0.829], ["Ta", 0.0478, 0.3549, 0.3405], ["N", 0.0994, 0.5529, 0.3098], ["H", 0.2073, 0.0676, 0.2611], ["H", 0.8491, 0.2244, 0.2808], ["H", 0.3387, 0.8596, 0.2343], ["H", 0.0278, 0.6454, 0.1773], ["H", 0.6351, 0.0921, 0.8384], ["H", 0.8084, 0.7239, 0.9056], ["H", 0.6507, 0.7006, 0.9187], ["H", 0.5394, 0.9259, 0.8574]]}, "definitions": "The barrier for holes is the channel's valence edge less the insulator's, and that for electrons is the insulator's conduction edge less the channel's. By our own rule, the glass's valence edge passes over one filled level for every 20 anions, which in oxides usually puts it 0.2 to 0.7 eV under the highest, and with nitrogen can put it further. Its conduction edge passes over up to as many empty levels that are spread over fewer than ten atoms.", "run_times": ["r²SCAN and HSE06 on the channel in our DFT code, 2 runs (3 to 12 atoms): 8 to 30 s each on 16 vCPUs (AMD EPYC, Intel Xeon).", "melt, quench and vibrations of the glass with PET-MAD, 6 runs (103 atoms): 1,207 to 2,504 s each on 4 vCPUs (AMD EPYC, Intel Xeon).", "r²SCAN relaxation of the glass in our DFT code, 6 runs (103 atoms): 112 to 318 s each on 16 vCPUs (AMD EPYC, Intel Xeon).", "levels of the glass in our DFT code, once with HSE06 and twice with dielectric-dependent PBE0, 6 runs (103 atoms): 246 to 1,634 s each on 16 vCPUs (AMD EPYC, Intel Xeon).", "melt and quench of the film with PET-MAD, 16 runs (123 atoms): 855 to 2,671 s each on 4 vCPUs (AMD EPYC, Intel Xeon).", "relaxation of the sheet on the film with PET-MAD and D3, 16 runs (159 atoms): 214 to 642 s each on 4 vCPUs (AMD EPYC, Intel Xeon).", "r²SCAN+rVV10 relaxation of the stack in our DFT code, 16 runs (159 atoms): 57 to 133 s each on 16 vCPUs (AMD EPYC, Intel Xeon)."]}